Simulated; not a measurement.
{"formula": "GdTb(PO4)2", "space_group": "I-4m2", "property": "refractive index and optical absorption", "method": {"name": "r²SCAN by independent particles, moved to HSE06's gap, without excitons, local fields, phonons or spin–orbit coupling", "program": "our DFT code", "known_error": "We have no test on magnets or with 4f electrons held in the core, and in our tests on 54 other crystals with direct gaps over 1.2 eV, it missed the refractive index measured below the gap by 3% on average."}, "notes": ["In a magnet one shift for all transitions is crude, and those within an ion's own shell, which colour many such crystals, are missing. The 4f electrons of Tb are held in the core, so every transition from or to them is missing, and the real crystal can absorb light below these onsets. r²SCAN misplaces the f levels of Gd, so the transitions from or to them are unreliable.", "Spin–orbit coupling, which is left out, may lower the onsets.", "The onsets share the error of HSE06's gap. In our tests on 19 crystals other than halides to which it gave over 6 eV, HSE06 missed the measured gap, mostly an edge of absorption, by 0.65 eV on average, and was usually too narrow.", "The remaining notes are on the crystal's structure and ground state.", "Tb is calculated as trivalent, with its 4f electrons held in the core, so their moment and levels are left out. Its PAW file is pslibrary's, regenerated with an added f projector that was set by agreement with VASP.", "Tb's filled 4f level can really lie above the anions' bands, and narrow the gap greatly.", "The gap in r²SCAN is usually too narrow, unless a real 4f level lies inside it.", "r²SCAN can choose the wrong magnetic order, or give one to a crystal that really has none."], "caution": "The crystal's structure or ground state is in some doubt; see the notes after the results.", "values": {"refractive_index_at_long_wavelengths": 1.69, "electronic_permittivity": 2.87, "refractive_index_at_589_nm": 1.7, "refractive_index_at_589_nm_by_polarisation": {"across c": 1.68, "along c": 1.75}, "birefringence_at_long_wavelengths": 0.067, "birefringence_at_589_nm": 0.069, "abbe_number": 90, "onset_of_direct_absorption_at_1_per_μm_eV": 7.88, "onset_above_band_gap_eV": 0.14, "onset_of_direct_absorption_at_10_per_μm_eV": 9.38, "direct_absorption_at_589_nm_per_μm": 0, "efficiency_of_an_ideal_solar_cell_0.5_μm_thick_by_direct_absorption_percent": 0.0}, "structure": {"cell": {"a": 6.956, "c": 6.072}, "sites": [["Gd", "2a", 0, 0, 0], ["Tb", "2c", 0, 0.5, 0.25], ["P", "2b", 0, 0, 0.5], ["P", "2d", 0, 0.5, 0.75], ["O", "8i", 0.1746, 0, 0.6567], ["O", "8i", 0.327, 0, 0.0915]], "relaxed_in": "r²SCAN", "starting_structure": "a calculated one from the Materials Project"}, "ground_state": {"method": "r²SCAN", "program": "our DFT code", "energy_above_hull_meV_per_atom": 1, "magnetic_order_without_the_4f_moments_of_Tb": "ferromagnetic", "kind_of_order_is_decided_in_this_method": false}, "notes_on_the_results": {"notes": ["Every transition is moved up by 2.63 eV, which makes the least direct gap 7.82 eV, as in HSE06. The band gap in HSE06 is 7.73 eV, and without phonons nothing is absorbed between the two.", "The transition across r²SCAN's least direct gap, at Γ, is weak: its Kane energy 2|p|²/m is 0.06 eV, as a mean over polarisations (0.09 across c and 0.00 along c). That is summed over the 5 transitions within about 0.03 eV of the lowest. The first transition at that point whose mean Kane energy is 1 eV or more lies 1.90 eV higher.", "The polarisations' onsets lie close together: their spread, from where one reaches 1 per μm to where all do, is 0.01 eV.", "Up to 15 eV, the mean ε₂, smoothed by 0.1 eV, has peaks of 0.32 at 8.2 eV, 3.8 at 11.4 eV, 4.1 at 12.1 eV and 3.8 at 13.6 eV.", "The remaining notes are on the crystal's structure and ground state.", "The magnetic order is undecided, since the lowest states are too close to rank with confidence."]}, "run_times": {"this_property": ["Our DFT code, HSE06 single point with band energies (12 atoms, 32 k-points, bands at 2 k-points, spin-polarised): 27 s on 16 vCPUs (AMD EPYC).", "Our DFT code, r²SCAN single point with independent-particle optics (12 atoms, 256 k-points, 98 bands, k·p interpolation between the k-points, spin-polarised): 2.3 min on 4 vCPUs (Intel Xeon).", "Our DFT code, r²SCAN single point with independent-particle optics (12 atoms, 256 k-points, 1 k-point for the optics, 39 empty bands, spin-polarised): 1.8 min on 4 vCPUs (Intel Xeon).", "Together these used 24 vCPU-minutes."]}}